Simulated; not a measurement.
{"formula": "CaAu2Ge2", "space_group": "I4/mmm", "property": "core-level binding energy in X-ray photoemission", "of": {"line": "Au 4f7/2"}, "method": {"name": "HSE06 without the valence electrons' spin–orbit coupling, with a core electron lifted to the Fermi level on one atom in a supercell of 40 atoms, and the valence electrons relaxed (ΔSCF)", "program": "dft", "known_error": "In our tests without moments, this calculation in HSE06 put 15 measured lines of elements past Ti too low by 0.4 to 2.8 eV, so only differences between one element's crystals should be set against measurements."}, "notes": ["The energies are the calculation's own, with no measured line to set their scale. In the supercell, the DFT code's search for a lower state of the electrons was off. Satellites, vibrations and surfaces are left out."], "values": {"binding_energy_from_the_fermi_level_eV": 83.82, "counted_from": "the Fermi level"}, "structure": {"cell": {"a": 4.456, "c": 10.295}, "sites": [["Ca", "2a", 0, 0, 0], ["Au", "4d", 0, 0.5, 0.25], ["Ge", "4e", 0, 0, 0.3818]], "relaxed_in": "r²SCAN", "starting_structure": "a measured one from the Crystallography Open Database"}, "ground_state": {"method": "r²SCAN", "program": "dft", "energy_above_hull_meV_per_atom": 40, "magnetic_order": "none"}, "notes_on_the_results": {"notes": ["The same calculation in plain r²SCAN gives 84.93 eV. Part of that difference is the core's own, and alike in all of the element's crystals.", "The energies include +0.10 eV, by which a finer search of the k-points moves their zero in the ground state's own functional."]}, "run_times": {"this_property": ["HSE06 single point (5 atoms, 256 k-points): 35 min on 16 vCPUs (Intel Xeon).", "HSE06 ΔSCF core-level binding energy from a ground state and a spin-polarised core-hole run (40 atoms, 32 k-points): 34 min on 32 vCPUs (AMD EPYC).", "r²SCAN single point (5 atoms, 256 k-points): 11 s on 4 vCPUs (Intel Xeon).", "r²SCAN ΔSCF core-level binding energy from a ground state and a spin-polarised core-hole run (40 atoms, 32 k-points): 2.1 min on 16 vCPUs (Intel Xeon).", "Together these used 28 vCPU-hours."]}}